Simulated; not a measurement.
{"material": "Ir₂Si on diamond(001)", "family": "contacts to diamond", "design": {"semiconductor": "diamond", "face": "(001)", "contact": "Ir2Si", "termination": null}, "name": "Ir₂Si on diamond(001)", "semiconductor": "diamond", "semiconductor_face": "(001)", "contact": "Ir2Si", "contact_structure": "Co₂Si type", "contact_space_group": "Pnma", "spin": "none, so any magnetic order is left out", "terminating_element": null, "segregated_element": null, "method": "Periodic cells of alternating semiconductor and contact, each with two interfaces and its own orientation of the contact, which takes the strain. The learned potential PET-MAD chose each cell's endings and arrangement. Our DFT code then relaxed all but the semiconductor's middle in r²SCAN (PAW, 480 eV). A barrier joins r²SCAN's Fermi level to the bulk's HSE06 band edges through the electrostatic potential in that middle, with spin–orbit coupling in the valence edge. It and the interface energy are means of the cell's two interfaces. The interface energy is against the bulk semiconductor and the strained contact, whose strain energy is the learned potential's, at the chemical potentials given, which are in the middle of any range that is left free, and against the pure element for any added atoms. That with no reservoir has each cell at the potentials that favour it least, of those that the two crystals allow. A relaxation has settled once its forces are under 0.12 eV/Å and the next step promises under 0.03 eV, or once they are under 0.35 eV/Å and two steps have gained under 0.03 eV.", "check_against_measurements": {"summary": "This method failed its comparison with measurements on such contacts. Against published hole barriers of 38 contacts on bare or terminated diamond, it was 0.62 eV off (root mean square), and 0.31 eV too high on average. The difference between two contacts or terminations was 0.66 eV off, which ties with the 0.67 eV of predicting none. Compounds and interface energies are unchecked. That comparison came before terminated faces were made to keep their order, and a rerun of most of those cases was no better. The calculated gap is 5.30 eV, against a measured 5.47 (as quoted by Baumann and Nemanich, Journal of Applied Physics 83, 2072, 1998). So these values are this method's, and aren't known to be a real contact's.", "properties": {}}, "notes": ["every interface is clean and at 0 K; the search lets the outer 3 to 4 Å of each crystal mix, which for a reactive metal can take up most or all of the contact, as that may be only 11 Å thick", "the search is short and can miss the lowest arrangement, and the barriers have no image lowering or band bending", "the k-mesh is shifted to leave out the zone's centre, so states at a band's very edge aren't sampled; a negative barrier means that the Fermi level lies in the band, and its size is rough", "VASP supplied the band edges' small steps from the k-mesh to the true extrema, and the spin–orbit shift"], "electron_barrier_eV": 4.44, "hole_barrier_eV": 0.86, "hse06_band_gap_eV": 5.3, "interface_energy_J_per_m2": 3.72, "interface_energy_with_no_reservoir_J_per_m2": 3.87, "values_are": "means over the cells", "cells_without_a_result": 0, "barrier_standard_error_eV": 0.2, "barrier_standard_error_is": "from these cells' scatter", "chemical_potentials_against_the_elements_eV": {"C": 0.0, "Ir": -0.37, "Si": -0.74}, "cells": [{"contact_face": "(010)", "contact_strains_percent": [-1.5, -4.7], "area_angstrom2": 38.0, "formula": "C132Ir32Si16", "electron_barrier_eV": 4.64, "hole_barrier_eV": 0.66, "interface_energy_J_per_m2": 3.68, "k_mesh": [6, 4, 1], "largest_force_eV_per_angstrom": 0.297, "relaxation_settled": true, "thickest_mixed_layer_angstrom": 0.0, "contact_atoms": 48, "contact_atoms_over_3.6_angstrom_from_the_semiconductors": 36, "structure_from_the_learned_potential": {"lattice_angstrom": [[5.035, 0.0, 0.0], [0.0, 7.553, 0.0], [0.354, -2.527, 36.809]], "species": ["Si", "Si", "Ir", "Ir", "Ir", "Ir", "Ir", "Ir", "Si", "Si", "Ir", "Ir", "C", "C", "C", "C", "C", "C", "C", "C", "C", "C", "C", "C", "C", "C", "C", "C", "C", "C", "C", "C", "C", "C", "C", "C", "C", "C", "C", "C", "C", "C", "C", "C", "C", "C", "C", "C", "C", "C", "C", "C", "C", "C", "C", "C", "C", "C", "C", "C", "C", "C", "C", "C", "C", "C", "C", "C", "C", "C", "C", "C", "C", "C", "C", "C", "C", "C", "C", "C", "C", "C", "C", "C", "C", "C", "C", "C", "C", "C", "C", "C", "C", "C", "C", "C", "C", "C", "C", "C", "C", "C", "C", "C", "C", "C", "C", "C", "C", "C", "C", "C", "C", "C", "C", "C", "C", "C", "C", "C", "C", "C", "C", "C", "C", "C", "C", "C", "C", "C", "C", "C", "C", "C", "C", "C", "C", "C", "C", "C", "C", "C", "C", "C", "Ir", "Ir", "Si", "Si", "Ir", "Ir", "Ir", "Ir", "Ir", "Ir", "Si", "Si", "Ir", "Ir", "Si", "Si", "Ir", "Ir", "Si", "Ir", "Si", "Ir", "Ir", "Ir", "Ir", "Ir", "Si", "Si", "Ir", "Ir", "Si", "Ir", "Si", "Ir", "Ir", "Ir"], "cartesian_positions_angstrom": [[0.79, 4.966, -12.864], [3.318, 2.716, -12.813], [4.924, 7.28, -12.88], [2.404, 0.42, -12.8], [0.678, 2.557, -12.838], [3.194, 5.179, -12.823], [1.396, 6.245, -10.908], [4.021, 1.395, -10.867], [1.364, 1.285, -10.667], [3.96, 6.309, -10.635], [2.464, 3.665, -10.57], [4.985, 3.947, -10.451], [1.283, 3.774, -8.9], [3.704, 3.798, -8.899], [3.363, 1.276, -8.839], [1.72, 6.29, -8.831], [1.716, 1.268, -8.812], [3.358, 6.297, -8.809], [1.302, 2.53, -8.022], [1.315, 5.032, -8.027], [3.723, 2.538, -8.025], [1.36, 7.556, -8.023], [3.707, 5.034, -8.009], [3.693, 0.015, -8.014], [0.005, 0.004, -7.206], [5.033, 2.488, -7.162], [5.03, 5.071, -7.166], [2.516, 2.561, -7.06], [2.51, 5.013, -7.053], [2.521, 0.007, -7.03], [-0.003, 6.314, -6.263], [5.037, 3.779, -6.28], [5.038, 1.249, -6.262], [2.513, 1.272, -6.193], [2.516, 6.297, -6.186], [2.515, 3.786, -6.188], [3.784, 6.295, -5.335], [1.248, 1.272, -5.336], [3.79, 3.783, -5.35], [1.243, 3.781, -5.346], [1.246, 6.293, -5.337], [3.786, 1.271, -5.34], [3.789, 2.531, -4.451], [1.249, 0.007, -4.453], [3.785, 7.561, -4.452], [1.249, 5.033, -4.448], [3.787, 5.034, -4.45], [1.247, 2.53, -4.449], [2.518, 0.0, -3.561], [2.518, 2.518, -3.561], [2.518, 5.036, -3.561], [0.0, 0.0, -3.561], [0.0, 2.518, -3.561], [0.0, 5.036, -3.561], [2.518, 1.259, -2.67], [2.518, 3.777, -2.67], [2.518, 6.294, -2.67], [0.0, 1.259, -2.67], [0.0, 3.777, -2.67], [5.036, 6.294, -2.67], [3.777, 6.294, -1.78], [3.777, 1.259, -1.78], [3.777, 3.777, -1.78], [1.259, 6.294, -1.78], [1.259, 1.259, -1.78], [1.259, 3.777, -1.78], [3.777, 7.553, -0.89], [3.777, 2.518, -0.89], [3.777, 5.036, -0.89], [1.259, 7.553, -0.89], [1.259, 2.518, -0.89], [1.259, 5.036, -0.89], [0.0, 5.036, 0.0], [0.0, 0.0, 0.0], [0.0, 2.518, 0.0], [2.518, 5.036, 0.0], [2.518, 0.0, 0.0], [2.518, 2.518, 0.0], [0.0, 6.294, 0.89], [0.0, 1.259, 0.89], [0.0, 3.777, 0.89], [2.518, 6.294, 0.89], [2.518, 1.259, 0.89], [2.518, 3.777, 0.89], [1.259, 3.777, 1.78], [1.259, 6.294, 1.78], [1.259, 1.259, 1.78], [3.777, 3.777, 1.78], [3.777, 6.294, 1.78], [3.777, 1.259, 1.78], [1.259, 5.036, 2.67], [1.259, 7.553, 2.67], [1.259, 2.518, 2.67], [3.777, 5.036, 2.67], [3.777, 7.553, 2.67], [3.777, 2.518, 2.67], [2.518, 2.518, 3.561], [2.518, 5.036, 3.561], [2.518, 0.0, 3.561], [5.036, 2.518, 3.561], [5.036, 5.036, 3.561], [5.036, 0.0, 3.561], [2.519, 3.776, 4.439], [2.52, 6.294, 4.443], [2.518, 1.26, 4.447], [5.037, 6.294, 4.454], [5.037, 1.26, 4.451], [5.035, 3.777, 4.448], [1.273, 6.296, 5.342], [1.271, 3.782, 5.333], [1.267, 1.258, 5.338], [3.765, 6.296, 5.341], [3.771, 1.254, 5.342], [3.764, 3.777, 5.333], [1.275, 5.034, 6.228], [3.771, 5.033, 6.227], [3.766, 2.522, 6.227], [1.271, 7.556, 6.233], [1.266, 2.523, 6.224], [3.769, 7.548, 6.235], [0.006, 5.035, 7.076], [5.04, 7.544, 7.084], [5.034, 2.531, 7.082], [2.52, 5.033, 7.156], [2.515, 2.51, 7.152], [2.52, 7.559, 7.16], [5.031, 1.262, 7.915], [5.047, 3.817, 7.957], [5.042, 6.26, 7.947], [2.524, 3.75, 8.06], [2.521, 6.311, 8.062], [2.511, 1.26, 8.088], [3.855, 1.269, 8.895], [1.219, 3.768, 8.924], [1.158, 1.244, 8.907], [1.201, 6.283, 8.917], [3.839, 3.789, 8.914], [3.847, 6.29, 8.902], [0.808, 2.502, 9.709], [4.194, 0.006, 9.689], [4.194, 2.523, 9.718], [0.79, 7.538, 9.716], [1.242, 5.024, 9.783], [3.843, 5.049, 9.782], [2.573, 5.2, 11.339], [0.06, 4.909, 11.455], [3.597, 0.006, 11.513], [1.162, 2.532, 11.551], [3.537, 2.642, 11.748], [1.123, 7.489, 11.79], [4.363, 6.422, 13.712], [1.85, 3.802, 13.731], [0.118, 1.668, 13.678], [2.635, 0.973, 13.758], [4.246, 3.959, 13.696], [1.731, 6.211, 13.748], [2.81, 5.46, 15.79], [0.287, 4.761, 15.781], [3.67, 0.187, 15.773], [1.156, 2.467, 15.745], [0.989, -0.006, 15.777], [3.528, 2.679, 15.758], [1.734, 6.254, 17.83], [2.582, 0.98, 17.807], [4.258, 3.969, 17.83], [0.065, 1.695, 17.81], [1.896, 3.786, 17.82], [4.409, 6.436, 17.833], [2.809, 5.474, 19.883], [0.294, 4.759, 19.884], [3.654, 0.198, 19.863], [1.14, 2.476, 19.862], [0.98, 0.01, 19.876], [3.5, 2.664, 19.865], [1.716, 6.246, 21.946], [2.587, 0.984, 21.912], [4.241, 3.96, 21.92], [0.064, 1.682, 21.905], [1.884, 3.772, 21.917], [4.382, 6.454, 21.939]]}, "structure_relaxed_in_r2scan": {"lattice_angstrom": [[5.035, 0.0, 0.0], [0.0, 7.553, 0.0], [0.329, -2.532, 36.844]], "species": ["Si", "Si", "Ir", "Ir", "Ir", "Ir", "Ir", "Ir", "Si", "Si", "Ir", "Ir", "C", "C", "C", "C", "C", "C", "C", "C", "C", "C", "C", "C", "C", "C", "C", "C", "C", "C", "C", "C", "C", "C", "C", "C", "C", "C", "C", "C", "C", "C", "C", "C", "C", "C", "C", "C", "C", "C", "C", "C", "C", "C", "C", "C", "C", "C", "C", "C", "C", "C", "C", "C", "C", "C", "C", "C", "C", "C", "C", "C", "C", "C", "C", "C", "C", "C", "C", "C", "C", "C", "C", "C", "C", "C", "C", "C", "C", "C", "C", "C", "C", "C", "C", "C", "C", "C", "C", "C", "C", "C", "C", "C", "C", "C", "C", "C", "C", "C", "C", "C", "C", "C", "C", "C", "C", "C", "C", "C", "C", "C", "C", "C", "C", "C", "C", "C", "C", "C", "C", "C", "C", "C", "C", "C", "C", "C", "C", "C", "C", "C", "C", "C", "Ir", "Ir", "Si", "Si", "Ir", "Ir", "Ir", "Ir", "Ir", "Ir", "Si", "Si", "Ir", "Ir", "Si", "Si", "Ir", "Ir", "Si", "Ir", "Si", "Ir", "Ir", "Ir", "Ir", "Ir", "Si", "Si", "Ir", "Ir", "Si", "Ir", "Si", "Ir", "Ir", "Ir"], "cartesian_positions_angstrom": [[0.79, 4.983, -12.871], [3.337, 2.694, -12.828], [4.947, 7.27, -12.9], [2.423, 0.428, -12.816], [0.681, 2.563, -12.836], [3.197, 5.17, -12.81], [1.442, 6.292, -10.912], [4.066, 1.353, -10.864], [1.404, 1.358, -10.663], [4.048, 6.292, -10.598], [2.467, 3.641, -10.596], [4.994, 3.946, -10.482], [1.266, 3.778, -8.902], [3.713, 3.795, -8.904], [3.377, 1.268, -8.848], [1.728, 6.299, -8.839], [1.714, 1.267, -8.816], [3.355, 6.297, -8.806], [1.3, 2.526, -8.034], [1.312, 5.039, -8.043], [3.731, 2.536, -8.041], [1.354, 7.56, -8.029], [3.708, 5.034, -8.02], [3.7, 0.01, -8.019], [0.005, 0.004, -7.213], [5.034, 2.493, -7.181], [5.034, 5.061, -7.18], [2.518, 2.562, -7.073], [2.507, 5.006, -7.063], [2.521, 0.006, -7.03], [-0.0, 6.309, -6.272], [5.034, 3.775, -6.278], [5.04, 1.256, -6.27], [2.513, 1.276, -6.196], [2.516, 6.289, -6.191], [2.517, 3.781, -6.186], [3.784, 6.299, -5.339], [1.25, 1.267, -5.336], [3.79, 3.78, -5.34], [1.244, 3.782, -5.341], [1.248, 6.295, -5.342], [3.784, 1.266, -5.349], [3.788, 2.52, -4.453], [1.252, 0.001, -4.452], [3.783, 7.564, -4.452], [1.248, 5.038, -4.451], [3.788, 5.038, -4.452], [1.246, 2.527, -4.45], [2.518, 0.0, -3.561], [2.518, 2.518, -3.561], [2.518, 5.036, -3.561], [0.0, 0.0, -3.561], [0.0, 2.518, -3.561], [0.0, 5.036, -3.561], [2.518, 1.259, -2.67], [2.518, 3.777, -2.67], [2.518, 6.294, -2.67], [0.0, 1.259, -2.67], [0.0, 3.777, -2.67], [5.036, 6.294, -2.67], [3.777, 6.294, -1.78], [3.777, 1.259, -1.78], [3.777, 3.777, -1.78], [1.259, 6.294, -1.78], [1.259, 1.259, -1.78], [1.259, 3.777, -1.78], [3.777, 7.553, -0.89], [3.777, 2.518, -0.89], [3.777, 5.036, -0.89], [1.259, 7.553, -0.89], [1.259, 2.518, -0.89], [1.259, 5.036, -0.89], [0.0, 5.036, 0.0], [0.0, 0.0, 0.0], [0.0, 2.518, 0.0], [2.518, 5.036, 0.0], [2.518, 0.0, 0.0], [2.518, 2.518, 0.0], [0.0, 6.294, 0.89], [0.0, 1.259, 0.89], [0.0, 3.777, 0.89], [2.518, 6.294, 0.89], [2.518, 1.259, 0.89], [2.518, 3.777, 0.89], [1.259, 3.777, 1.78], [1.259, 6.294, 1.78], [1.259, 1.259, 1.78], [3.777, 3.777, 1.78], [3.777, 6.294, 1.78], [3.777, 1.259, 1.78], [1.259, 5.036, 2.67], [1.259, 7.553, 2.67], [1.259, 2.518, 2.67], [3.777, 5.036, 2.67], [3.777, 7.553, 2.67], [3.777, 2.518, 2.67], [2.518, 2.518, 3.561], [2.518, 5.036, 3.561], [2.518, 0.0, 3.561], [5.036, 2.518, 3.561], [5.036, 5.036, 3.561], [5.036, 0.0, 3.561], [2.516, 3.776, 4.447], [2.522, 6.294, 4.449], [2.52, 1.26, 4.451], [5.041, 6.296, 4.454], [5.034, 1.258, 4.456], [5.035, 3.776, 4.454], [1.274, 6.293, 5.342], [1.269, 3.778, 5.341], [1.266, 1.26, 5.342], [3.771, 6.292, 5.341], [3.77, 1.263, 5.347], [3.764, 3.782, 5.339], [1.272, 5.034, 6.23], [3.771, 5.036, 6.232], [3.77, 2.526, 6.231], [1.27, 7.552, 6.232], [1.267, 2.522, 6.23], [3.774, 7.55, 6.232], [0.005, 5.038, 7.085], [5.041, 7.545, 7.091], [5.036, 2.533, 7.089], [2.522, 5.038, 7.161], [2.519, 2.514, 7.158], [2.52, 7.56, 7.165], [5.034, 1.264, 7.929], [5.044, 3.817, 7.967], [5.048, 6.262, 7.96], [2.528, 3.756, 8.061], [2.522, 6.311, 8.074], [2.509, 1.261, 8.098], [3.847, 1.266, 8.907], [1.23, 3.78, 8.921], [1.169, 1.254, 8.924], [1.209, 6.288, 8.937], [3.826, 3.786, 8.929], [3.848, 6.289, 8.916], [0.825, 2.521, 9.706], [4.199, 0.003, 9.696], [4.197, 2.519, 9.733], [0.789, 7.546, 9.731], [1.262, 5.026, 9.793], [3.847, 5.044, 9.793], [2.569, 5.194, 11.373], [0.059, 4.89, 11.486], [3.517, -0.015, 11.49], [1.127, 2.606, 11.553], [3.5, 2.6, 11.75], [1.085, 7.538, 11.802], [4.373, 6.415, 13.705], [1.852, 3.808, 13.726], [0.109, 1.674, 13.704], [2.621, 0.961, 13.785], [4.23, 3.939, 13.717], [1.743, 6.228, 13.76], [2.812, 5.465, 15.795], [0.285, 4.742, 15.786], [3.676, 0.188, 15.796], [1.15, 2.455, 15.764], [0.978, -0.009, 15.804], [3.504, 2.663, 15.783], [1.725, 6.237, 17.847], [2.575, 0.957, 17.838], [4.244, 3.974, 17.842], [0.059, 1.704, 17.829], [1.898, 3.787, 17.834], [4.413, 6.424, 17.85], [2.806, 5.481, 19.905], [0.29, 4.734, 19.896], [3.657, 0.198, 19.892], [1.14, 2.46, 19.886], [0.968, 0.01, 19.9], [3.488, 2.648, 19.883], [1.715, 6.232, 21.969], [2.579, 0.966, 21.948], [4.224, 3.964, 21.937], [0.053, 1.688, 21.939], [1.886, 3.766, 21.929], [4.396, 6.441, 21.951]]}}, {"contact_face": "(001)", "contact_strains_percent": [-4.7, -5.2], "area_angstrom2": 38.0, "formula": "C114Ir36Si20", "electron_barrier_eV": 4.24, "hole_barrier_eV": 1.06, "interface_energy_J_per_m2": 3.75, "rough_electron_barriers_at_the_semiconductors_upper_and_lower_faces_from_the_field_in_its_middle_eV": [3.95, 4.52], "k_mesh": [6, 4, 1], "largest_force_eV_per_angstrom": 0.249, "relaxation_settled": true, "thickest_mixed_layer_angstrom": 0.0, "contact_atoms": 56, "contact_atoms_over_3.6_angstrom_from_the_semiconductors": 43, "structure_from_the_learned_potential": {"lattice_angstrom": [[5.035, 0.0, 0.0], [0.0, 7.553, 0.0], [1.455, -3.176, 37.357]], "species": ["Ir", "Ir", "Ir", "Ir", "Si", "Si", "Ir", "Ir", "Ir", "Ir", "Si", "Si", "C", "C", "C", "C", "C", "C", "C", "C", "C", "C", "C", "C", "C", "C", "C", "C", "C", "C", "C", "C", "C", "C", "C", "C", "C", "C", "C", "C", "C", "C", "C", "C", "C", "C", "C", "C", "C", "C", "C", "C", "C", "C", "C", "C", "C", "C", "C", "C", "C", "C", "C", "C", "C", "C", "C", "C", "C", "C", "C", "C", "C", "C", "C", "C", "C", "C", "C", "C", "C", "C", "C", "C", "C", "C", "C", "C", "C", "C", "C", "C", "C", "C", "C", "C", "C", "C", "C", "C", "C", "C", "C", "C", "C", "C", "C", "C", "C", "C", "C", "C", "C", "C", "C", "C", "C", "C", "C", "C", "C", "C", "C", "C", "C", "C", "Si", "Si", "Ir", "Ir", "Si", "Ir", "Ir", "Si", "Ir", "Ir", "Ir", "Ir", "Si", "Si", "Ir", "Ir", "Ir", "Ir", "Si", "Si", "Ir", "Ir", "Ir", "Ir", "Si", "Si", "Ir", "Ir", "Ir", "Ir", "Si", "Si", "Ir", "Ir", "Ir", "Ir", "Si", "Si", "Ir", "Ir", "Ir", "Ir", "Si", "Si"], "cartesian_positions_angstrom": [[4.296, 3.2, -12.935], [4.298, 6.913, -12.928], [1.765, 3.242, -12.008], [1.772, 6.886, -11.996], [3.333, 5.055, -11.595], [2.887, 1.289, -11.515], [0.099, 1.284, -11.106], [1.318, 5.051, -9.928], [3.77, 3.591, -9.614], [3.788, 6.476, -9.607], [1.0, 7.317, -9.594], [1.017, 2.785, -9.588], [3.796, 5.037, -8.114], [1.281, 5.044, -8.007], [3.764, 2.12, -7.961], [3.768, 0.406, -7.961], [1.258, 2.072, -7.886], [1.262, 0.458, -7.888], [5.043, 5.035, -7.217], [2.543, 5.035, -7.211], [2.527, 0.107, -7.099], [2.524, 2.413, -7.097], [5.016, 2.409, -7.091], [5.021, 0.113, -7.093], [2.522, 6.32, -6.287], [5.037, 3.75, -6.284], [2.526, 3.749, -6.285], [-0.002, 6.324, -6.284], [5.022, 1.26, -6.109], [2.524, 1.26, -6.113], [3.776, 6.302, -5.37], [1.264, 3.765, -5.382], [1.26, 6.302, -5.378], [3.779, 3.77, -5.372], [1.257, 1.254, -5.272], [3.772, 1.259, -5.265], [1.259, 5.03, -4.48], [3.776, 5.035, -4.474], [1.259, 7.544, -4.434], [1.258, 2.523, -4.44], [3.776, 7.546, -4.433], [3.778, 2.527, -4.432], [2.518, 0.0, -3.561], [2.518, 2.518, -3.561], [2.518, 5.036, -3.561], [0.0, 0.0, -3.561], [0.0, 2.518, -3.561], [0.0, 5.036, -3.561], [2.518, 1.259, -2.67], [2.518, 3.777, -2.67], [2.518, 6.294, -2.67], [0.0, 1.259, -2.67], [0.0, 3.777, -2.67], [5.036, 6.294, -2.67], [3.777, 6.294, -1.78], [3.777, 1.259, -1.78], [3.777, 3.777, -1.78], [1.259, 6.294, -1.78], [1.259, 1.259, -1.78], [1.259, 3.777, -1.78], [3.777, 7.553, -0.89], [3.777, 2.518, -0.89], [3.777, 5.036, -0.89], [1.259, 7.553, -0.89], [1.259, 2.518, -0.89], [1.259, 5.036, -0.89], [0.0, 5.036, 0.0], [0.0, 0.0, 0.0], [0.0, 2.518, 0.0], [2.518, 5.036, 0.0], [2.518, 0.0, 0.0], [2.518, 2.518, 0.0], [0.0, 6.294, 0.89], [0.0, 1.259, 0.89], [0.0, 3.777, 0.89], [2.518, 6.294, 0.89], [2.518, 1.259, 0.89], [2.518, 3.777, 0.89], [1.259, 3.777, 1.78], [1.259, 6.294, 1.78], [1.259, 1.259, 1.78], [3.777, 3.777, 1.78], [3.777, 6.294, 1.78], [3.777, 1.259, 1.78], [1.259, 5.036, 2.67], [1.259, 7.553, 2.67], [1.259, 2.518, 2.67], [3.777, 5.036, 2.67], [3.777, 7.553, 2.67], [3.777, 2.518, 2.67], [2.518, 2.518, 3.561], [2.518, 5.036, 3.561], [2.518, 0.0, 3.561], [5.036, 2.518, 3.561], [5.036, 5.036, 3.561], [5.036, 0.0, 3.561], [2.52, 3.773, 4.442], [0.007, 3.781, 4.447], [0.002, 6.297, 4.448], [2.51, 6.3, 4.451], [2.512, 1.26, 4.451], [0.006, 1.253, 4.452], [3.777, 3.776, 5.317], [3.774, 6.309, 5.323], [3.775, 1.245, 5.319], [1.266, 3.781, 5.35], [1.256, 6.293, 5.361], [1.26, 1.267, 5.363], [3.768, 5.065, 6.175], [3.769, 2.484, 6.175], [3.774, 7.558, 6.231], [1.27, 7.557, 6.248], [1.26, 5.013, 6.259], [1.263, 2.546, 6.259], [2.558, 2.516, 7.126], [2.56, 5.042, 7.125], [4.982, 5.04, 7.118], [4.981, 2.506, 7.125], [5.028, -0.001, 7.148], [2.531, 7.553, 7.185], [2.906, 3.778, 7.934], [0.016, 6.285, 7.956], [0.014, 1.26, 7.962], [4.57, 3.78, 7.949], [2.551, 1.285, 8.02], [2.541, 6.271, 8.021], [3.85, 1.495, 9.453], [3.847, 6.047, 9.45], [1.215, 1.407, 9.649], [1.208, 6.133, 9.648], [2.146, 3.77, 9.732], [4.887, 3.772, 10.02], [4.199, 7.546, 11.213], [1.843, 7.547, 11.45], [3.063, 5.144, 11.515], [3.065, 2.397, 11.519], [0.618, 1.92, 12.504], [0.616, 5.621, 12.505], [4.843, 7.549, 13.704], [4.491, 3.771, 13.354], [2.406, 7.549, 13.714], [2.195, 3.772, 13.755], [4.083, 5.622, 14.906], [4.084, 1.922, 14.908], [1.739, 5.655, 15.155], [1.739, 1.89, 15.156], [0.694, 7.549, 16.012], [0.671, 3.772, 16.064], [3.22, 7.55, 16.827], [3.192, 3.774, 16.84], [4.256, 5.663, 17.728], [4.256, 1.883, 17.727], [1.566, 5.68, 17.905], [1.566, 1.866, 17.906], [4.889, 7.549, 19.156], [4.902, 3.772, 19.129], [2.193, 7.55, 19.361], [2.203, 3.773, 19.316], [3.254, 5.651, 20.211], [3.251, 1.893, 20.212], [0.733, 5.655, 21.039], [0.732, 1.888, 21.045], [4.728, 7.545, 21.929], [4.727, 3.776, 21.943], [2.385, 7.54, 22.098], [2.385, 3.778, 22.105], [4.049, 5.661, 23.36], [4.06, 1.881, 23.357], [1.727, 5.658, 23.492], [1.746, 1.882, 23.462]]}, "structure_relaxed_in_r2scan": {"lattice_angstrom": [[5.035, 0.0, 0.0], [0.0, 7.553, 0.0], [1.522, -3.277, 37.359]], "species": ["Ir", "Ir", "Ir", "Ir", "Si", "Si", "Ir", "Ir", "Ir", "Ir", "Si", "Si", "C", "C", "C", "C", "C", "C", "C", "C", "C", "C", "C", "C", "C", "C", "C", "C", "C", "C", "C", "C", "C", "C", "C", "C", "C", "C", "C", "C", "C", "C", "C", "C", "C", "C", "C", "C", "C", "C", "C", "C", "C", "C", "C", "C", "C", "C", "C", "C", "C", "C", "C", "C", "C", "C", "C", "C", "C", "C", "C", "C", "C", "C", "C", "C", "C", "C", "C", "C", "C", "C", "C", "C", "C", "C", "C", "C", "C", "C", "C", "C", "C", "C", "C", "C", "C", "C", "C", "C", "C", "C", "C", "C", "C", "C", "C", "C", "C", "C", "C", "C", "C", "C", "C", "C", "C", "C", "C", "C", "C", "C", "C", "C", "C", "C", "Si", "Si", "Ir", "Ir", "Si", "Ir", "Ir", "Si", "Ir", "Ir", "Ir", "Ir", "Si", "Si", "Ir", "Ir", "Ir", "Ir", "Si", "Si", "Ir", "Ir", "Ir", "Ir", "Si", "Si", "Ir", "Ir", "Ir", "Ir", "Si", "Si", "Ir", "Ir", "Ir", "Ir", "Si", "Si", "Ir", "Ir", "Ir", "Ir", "Si", "Si"], "cartesian_positions_angstrom": [[4.221, 3.305, -12.852], [4.26, 6.998, -12.864], [1.684, 3.347, -12.016], [1.746, 6.994, -11.946], [3.246, 5.152, -11.595], [2.838, 1.418, -11.53], [0.037, 1.361, -11.045], [1.339, 5.096, -9.92], [3.709, 3.509, -9.74], [3.819, 6.462, -9.648], [1.004, 7.352, -9.603], [1.111, 2.828, -9.564], [3.789, 5.034, -8.119], [1.275, 5.042, -8.009], [3.762, 2.132, -7.967], [3.767, 0.393, -7.964], [1.26, 2.079, -7.87], [1.263, 0.469, -7.893], [5.034, 5.026, -7.226], [2.534, 5.03, -7.218], [2.527, 0.104, -7.111], [2.529, 2.418, -7.094], [5.014, 2.416, -7.096], [5.019, 0.108, -7.104], [2.528, 6.328, -6.29], [5.035, 3.745, -6.286], [2.524, 3.748, -6.285], [-0.001, 6.328, -6.29], [5.015, 1.258, -6.115], [2.534, 1.257, -6.116], [3.78, 6.299, -5.374], [1.261, 3.767, -5.379], [1.263, 6.304, -5.384], [3.778, 3.768, -5.376], [1.259, 1.26, -5.283], [3.775, 1.26, -5.262], [1.26, 5.036, -4.481], [3.776, 5.031, -4.475], [1.258, 7.551, -4.44], [1.258, 2.522, -4.439], [3.777, 7.546, -4.434], [3.777, 2.527, -4.432], [2.518, 0.0, -3.561], [2.518, 2.518, -3.561], [2.518, 5.036, -3.561], [0.0, 0.0, -3.561], [0.0, 2.518, -3.561], [0.0, 5.036, -3.561], [2.518, 1.259, -2.67], [2.518, 3.777, -2.67], [2.518, 6.294, -2.67], [0.0, 1.259, -2.67], [0.0, 3.777, -2.67], [5.036, 6.294, -2.67], [3.777, 6.294, -1.78], [3.777, 1.259, -1.78], [3.777, 3.777, -1.78], [1.259, 6.294, -1.78], [1.259, 1.259, -1.78], [1.259, 3.777, -1.78], [3.777, 7.553, -0.89], [3.777, 2.518, -0.89], [3.777, 5.036, -0.89], [1.259, 7.553, -0.89], [1.259, 2.518, -0.89], [1.259, 5.036, -0.89], [0.0, 5.036, 0.0], [0.0, 0.0, 0.0], [0.0, 2.518, 0.0], [2.518, 5.036, 0.0], [2.518, 0.0, 0.0], [2.518, 2.518, 0.0], [0.0, 6.294, 0.89], [0.0, 1.259, 0.89], [0.0, 3.777, 0.89], [2.518, 6.294, 0.89], [2.518, 1.259, 0.89], [2.518, 3.777, 0.89], [1.259, 3.777, 1.78], [1.259, 6.294, 1.78], [1.259, 1.259, 1.78], [3.777, 3.777, 1.78], [3.777, 6.294, 1.78], [3.777, 1.259, 1.78], [1.259, 5.036, 2.67], [1.259, 7.553, 2.67], [1.259, 2.518, 2.67], [3.777, 5.036, 2.67], [3.777, 7.553, 2.67], [3.777, 2.518, 2.67], [2.518, 2.518, 3.561], [2.518, 5.036, 3.561], [2.518, 0.0, 3.561], [5.036, 2.518, 3.561], [5.036, 5.036, 3.561], [5.036, 0.0, 3.561], [2.514, 3.776, 4.446], [-0.0, 3.777, 4.448], [0.005, 6.3, 4.454], [2.516, 6.299, 4.448], [2.516, 1.255, 4.448], [0.004, 1.253, 4.453], [3.774, 3.777, 5.318], [3.775, 6.305, 5.324], [3.775, 1.246, 5.323], [1.257, 3.774, 5.355], [1.266, 6.284, 5.366], [1.265, 1.264, 5.364], [3.772, 5.066, 6.176], [3.773, 2.486, 6.175], [3.781, 7.553, 6.226], [1.271, 7.552, 6.254], [1.255, 5.005, 6.27], [1.254, 2.541, 6.267], [2.561, 2.521, 7.122], [2.562, 5.032, 7.126], [4.978, 5.032, 7.132], [4.979, 2.518, 7.131], [5.032, -0.001, 7.154], [2.543, 7.552, 7.189], [2.915, 3.775, 7.931], [-0.009, 6.288, 7.964], [-0.01, 1.263, 7.964], [4.553, 3.775, 7.966], [2.541, 1.292, 8.017], [2.537, 6.261, 8.018], [3.852, 1.485, 9.485], [3.851, 6.068, 9.483], [1.236, 1.438, 9.638], [1.235, 6.114, 9.64], [2.124, 3.775, 9.74], [4.844, 3.776, 10.02], [4.245, 7.552, 11.262], [1.878, 7.551, 11.433], [3.075, 5.17, 11.542], [3.08, 2.379, 11.544], [0.656, 1.896, 12.575], [0.642, 5.628, 12.542], [4.895, 7.533, 13.748], [4.494, 3.765, 13.332], [2.469, 7.521, 13.718], [2.219, 3.792, 13.799], [4.15, 5.595, 14.938], [4.121, 1.924, 14.937], [1.821, 5.638, 15.241], [1.776, 1.886, 15.124], [0.748, 7.549, 16.038], [0.73, 3.747, 16.127], [3.268, 7.524, 16.829], [3.235, 3.77, 16.864], [4.298, 5.654, 17.766], [4.336, 1.866, 17.663], [1.609, 5.684, 17.983], [1.634, 1.831, 17.978], [4.866, 7.56, 19.173], [4.896, 3.738, 19.141], [2.16, 7.539, 19.5], [2.206, 3.754, 19.343], [3.26, 5.625, 20.277], [3.252, 1.894, 20.301], [0.735, 5.637, 21.007], [0.737, 1.88, 21.059], [4.711, 7.525, 21.922], [4.712, 3.772, 21.947], [2.34, 7.493, 22.184], [2.346, 3.803, 22.188], [4.156, 5.647, 23.322], [4.09, 1.872, 23.342], [1.903, 5.649, 23.769], [1.764, 1.87, 23.507]]}}], "notes_on_the_results": {"notes": ["the search could add or remove atoms at the chemical potentials given, as if from a reservoir, and the interface energy includes what that gained; had the two crystals been their only source, with pure elements left over, the same cells would give 3.87 J/m², or less if those elements reacted in turn"]}, "run_times": ["structure search with the learned potential PET-MAD, 2 runs (170 to 180 atoms): 1,043 to 1,395 s each on 16 vCPUs (AMD EPYC).", "r²SCAN relaxation in our DFT code, 2 runs (170 to 180 atoms): 283 to 441 s each on 16 vCPUs (AMD EPYC, Intel Xeon).", "r²SCAN single point in our DFT code (180 atoms): 801 s on 16 vCPUs (Intel Xeon).", "r²SCAN single point in our DFT code (170 atoms): 152 s on 16 vCPUs (AMD EPYC)."]}